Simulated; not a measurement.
{"formula": "Th2Tl", "space_group": "I4/mcm", "property": "electric field gradients and quadrupole couplings", "method": {"name": "r²SCAN", "program": "dft", "known_error": "In our tests on 74 crystals, 83 quadrupole couplings of various elements lay typically 10% from the measured ones, and within 25% four times in five, though small ones can be far off."}, "notes": ["The gradients are for atoms at rest. Vzz is the tensor's principal value of largest size. A coupling is the size of eQVzz/h, for the isotope's tabulated quadrupole moment Q (Stone, IAEA, INDC(NDS)-0833, 2021).", "Spin–orbit coupling is left out, which can move the gradients at and beside Th and Tl. In our tests it moved some heavy elements' by next to nothing, and Bi's in Bi₂Se₃ by over half.", "We haven't compared a gradient at Th and Tl with measurement, so the known error doesn't cover it."], "caution": "Some of these results are doubtful; see the notes after them.", "structure": {"cell": {"a": 7.789, "c": 6.18}, "sites": [["Th", "8h", 0.1516, 0.6516, 0], ["Tl", "4a", 0, 0, 0.25]], "relaxed_in": "r²SCAN", "starting_structure": "a calculated one from the Materials Project"}, "values": {"sites": {"Th": {"Vzz_1e21_V_per_m2": -33.3, "asymmetry": 0.9, "Vzz_axis": "at right angles to c", "isotope": "229Th", "quadrupole_coupling_size_MHz": 2507, "highest_NQR_line_MHz": 674}, "Tl": {"Vzz_1e21_V_per_m2": 33.3, "asymmetry": 0.0}}}, "ground_state": {"method": "r²SCAN", "program": "dft", "energy_above_hull_meV_per_atom": 3, "magnetic_order": "none"}, "notes_on_the_results": {"notes": ["At Tl, a coarser mesh of k-points may change the gradient by up to a quarter, or by 0.04 × 10²¹ V/m² where it is small.", "Where the asymmetry is near 1, Vzz's sign and axis say little."]}, "run_times": {"this_property": ["r²SCAN single point with electric field gradients (6 atoms, 13×13×13 k-mesh): 8 s on 16 vCPUs (AMD EPYC).", "r²SCAN single point with electric field gradients (6 atoms, 11×11×11 k-mesh): 19 s on 4 vCPUs (AMD EPYC).", "Together these used 3.4 vCPU-minutes."]}}